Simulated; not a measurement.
{"formula": "MnPt9Cu2", "space_group": "P4/mmm", "property": "magnetocrystalline anisotropy and orbital moments", "method": {"name": "r²SCAN with spin–orbit coupling, in the projected form, by second variation, summed by tetrahedra", "program": "dft", "known_error": "On 20 ferromagnetic metals in our tests, given their measured structures and orders, it had the measured easy direction for 16 and the anisotropy constant within a factor of two for 10, but another order can reverse its sign. r²SCAN has no unique form for spins that can tilt. On 60 random magnets with small cells, in the DFT code but with smearing, older PAW data and coarser k-meshes, the spin–orbit part in its multicollinear form, which we trust less, differed from the projected form's by a median of 21%, and had the other sign for 6. In the projected form, second variation came within 10% of self-consistent runs for 56 of the 58 of those that had both."}, "notes": ["With so heavy an element, second variation can be a third off a self-consistent result.", "The anisotropy is for 0 K, and includes the dipolar energy. We haven't tested the orbital moments against measurements.", "An element's sites are numbered as they come in the structure.", "The remaining notes are on the crystal's structure and ground state.", "r²SCAN can give a metal moments that are too large, or that the real one lacks, and can choose the wrong order."], "structure": {"cell": {"a": 3.882, "c": 11.63}, "sites": [["Mn", "1a", 0, 0, 0], ["Pt", "1c", 0.5, 0.5, 0], ["Pt", "2e", 0, 0.5, 0.5], ["Pt", "2h", 0.5, 0.5, 0.3343], ["Pt", "4i", 0, 0.5, 0.169], ["Cu", "2g", 0, 0, 0.3359]], "relaxed_in": "r²SCAN", "starting_structure": "a calculated one from the Alexandria database"}, "values": {"anisotropy_constant_MJ_per_m3": -1.62, "anisotropy_energy_meV_per_magnetic_atom": -1.8, "easy_plane_at_right_angles_to": "c", "direction_is_clear_of_the_k_point_error": true, "orbital_moments_μB": {"spins along c": {"Mn": 0.027, "Pt1": 0.016, "Pt3": 0.018, "Pt4": 0.015}, "spins along a": {"Mn": 0.03, "Pt1": 0.014, "Pt3": 0.021, "Pt4": 0.018}}}, "ground_state": {"method": "r²SCAN", "program": "dft", "energy_above_hull_meV_per_atom": 3, "magnetic_order": "antiferromagnetic"}, "notes_on_the_results": {"notes": ["In the calculated order, spins are parallel out to 10.98 Å, and opposed in all of the Mn–Mn pairs at 11.63 Å and in none at 11.65 Å. The real crystal's pattern can be another.", "Spin–orbit coupling is added to the collinear state by second variation. In r²SCAN the spin moments within atomic spheres are Mn ±4.08, Pt1 ±0.18, Pt3 ±0.08, Pt4 ±0.13 μB.", "The spins lie in the plane at right angles to c. Along c they cost 1.77 meV per magnetic atom more, so K = −1.62 MJ/m³, to within about 0.08 from the k-points and how they are summed.", "In meV per magnetic atom, the energy along a less that along c is made of −1.63 from spin–orbit coupling in second variation with smearing, −0.02 from removing the smearing and −0.13 from the dipolar fields between the atoms (without a sample's shape). Half the change in each element's spin–orbit energy is Mn −0.03, Pt −1.65, Cu +0.02. That splits what two elements cause together equally between them, and would add up to the first part if second order were exact.", "Orbital moments are means over a site's atoms, projected on orthogonalised (Löwdin) atomic orbitals, in second variation, and positive where parallel to the atom's spin.", "The dipolar part is summed over the spin density of the run without spin–orbit coupling. It leaves out each atom's field on itself, taking an atom to be all the points that lie nearest to it.", "In its projected form, r²SCAN sees the spin density only along the direction that is being tested, so a tilt of the spins away from that direction has no exchange field.", "The finest k-mesh has 4,374 points. The directions' energies are summed on it by tetrahedra, which have no smearing but converge more slowly with the k-mesh. The density, the spin and orbital moments and the elements' shares have a Gaussian smearing of 0.1 eV. The PAW data and the cutoff, of 627 eV, are the defaults of the DFT code."]}, "run_times": {"this_property": ["r²SCAN single point (24 atoms, 162 k-points, spin-polarised): 37 s on 16 vCPUs (Intel Xeon).", "NumPy and SciPy, dipolar sum over the spin density: 9 s on 16 vCPUs (Intel Xeon).", "r²SCAN single point with force-theorem magnetic anisotropy, continued from the converged state, 3 runs (24 atoms, 162 k-points, spin-polarised): from 2.9 min to 15 min (4,374-point k-mesh for the non-self-consistent bands) on 16 vCPUs (Intel Xeon), summing to 24 min.", "Together these used 6.6 vCPU-hours."]}}